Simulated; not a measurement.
{"material": "Mn in Ti", "family": "solutes and basal stacking faults in ruthenium and titanium", "design": {"metal": "Ti", "solute": "Mn"}, "method": "The DFT code. r²SCAN with PAW at 420 eV and Gaussian smearing of 0.2 eV, extrapolated to none. Periodic stacks of six basal layers of four atoms, with and without the intrinsic fault I₂, have their atoms relaxed in a fixed cell, on a mesh of 17×17×6 k-points in Ru and 15×15×6 in Ti. A solute's volume comes from the stress in a crystal of 96 atoms, which the learned potential PET-OMat (for Ru) or PET-MAD (for Ti) relaxes first. V, Cr, Mn, Fe and Co are given a starting spin. If that potential finds that a rattle lowers any stack with the solute, all four start from its rattled minima, on a coarser mesh.", "check_against_measurements": {"summary": "No measured slope was found for any hcp metal, so the checks are on others. Five solutes' slopes in Cu and Ag were off by 60% of their size, and the ratio between two pure fcc metals' faults by about 30%. A sixth slope, of Mg in Al (Kritzinger 1967), whose measured change is within its own error, was missed by 36 mJ/m² for each at.%. The one hcp metal with a measured fault, Co, came out with the wrong sign (−75 mJ/m², against 27, Korner 1983), and so isn't offered.", "properties": {"slope of the stacking-fault energy": {"bar": "unchecked", "least_change_taken_as_resolved": "20 mJ/m² per at.%"}}}, "no_result": "In the learned potential PET-MAD, two layers of a stack slide 0.9 Å over each other, so it no longer has the stacking that was meant.", "run_times": ["r²SCAN lattice constants in the DFT code (2 atoms): 86 s on 16 vCPUs (Intel Xeon).", "r²SCAN equation of state in the DFT code (2 atoms): 23 s on 16 vCPUs (Intel Xeon).", "vibrations with the learned potential PET-MAD (96 atoms): 45 s on 16 vCPUs (AMD EPYC).", "search for sites, and vibrations, with the learned potential PET-MAD (96 atoms): 138 s on 16 vCPUs (AMD EPYC).", "r²SCAN relaxation, 2 runs (24 to 96 atoms): 23 to 31 s each on 16 vCPUs (AMD EPYC).", "r²SCAN relaxation, 2 runs (24 to 96 atoms): 325 to 4,280 s each on 60 vCPUs (AMD EPYC).", "search for states of lower symmetry with the learned potential PET-MAD (24 atoms): 53 s on 16 vCPUs (AMD EPYC)."]}